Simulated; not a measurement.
{"formula": "CuHF3", "space_group": "P2_1/c", "property": "band gap", "method": {"name": "HSE06, without phonons or spin–orbit coupling", "program": "dft", "known_error": "In our tests on 44 magnetic insulators of 3d metals, HSE06 missed the measured gap, mostly an edge of absorption, by 0.7 eV on average, and was usually too wide."}, "notes": ["Excitations within a partly filled d shell can absorb light far below this gap.", "Coordinates of k are in the reciprocal axes of the conventional cell.", "The remaining notes are on the crystal's structure and ground state.", "r²SCAN can choose the wrong magnetic order, or give one to a crystal that really has none."], "values": {"band_gap_eV": 5.07, "gap_type": "indirect, but nearly direct", "valence_top_at": "Γ", "conduction_bottom_at": "zone-boundary point k = (0, 0, 0.5)", "least_direct_gap_eV": 5.09, "least_direct_gap_at": "Γ", "sizes_of_the_largest_moments_within_atomic_spheres_μB": {"Cu": 0.82}}, "structure": {"cell": {"a": 5.351, "b": 5.634, "c": 6.898, "beta": 93.03}, "sites": [["Cu", "4e", 0.1046, 0.2422, 0.0958], ["H", "4e", 0.4079, 0.7334, 0.402], ["F", "4e", 0.094, 0.1049, 0.347], ["F", "4e", 0.2242, 0.6189, 0.4625], ["F", "4e", 0.446, 0.1671, 0.6518]], "relaxed_in": "r²SCAN", "starting_structure": "a calculated one from the Alexandria database"}, "ground_state": {"method": "r²SCAN", "program": "dft", "energy_above_hull_meV_per_atom": 25, "band_gap_eV": 1.66, "magnetic_order": "antiferromagnetic"}, "run_times": {"this_property": ["HSE06 single point with band energies (20 atoms, 36 k-points, bands at 6 k-points, spin-polarised): 87 s on 16 vCPUs (Intel Xeon)."]}}